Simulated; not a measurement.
{"formula": "K2CuIn3Se6", "space_group": "C2/c", "property": "the gap in a hybrid that is tuned to an exact condition in this crystal", "method": {"name": "an optimally tuned hybrid, starting from the crystal as relaxed in r²SCAN+rVV10", "program": "Our DFT code; Quantum ESPRESSO 7.5 and the patched development version 8.0dev_s227 for the tuning; Wannier90 4.0.3", "run_in": "an optimally tuned hybrid with spin–orbit coupling", "in_general": "It is a PBE-based variant of Wing et al.'s hybrid (arXiv:2012.03278). Exact exchange has a share 1/ε∞ at long range. At short range it is tuned until removing an electron from a valence Wannier function costs its level's depth. Elements beyond Ni bring spin–orbit coupling. On 16 simple solids' measured cells, ours missed measured gaps by 0.13 eV on average, 0.4 at worst, allowing for omitted zero-point motion. Quantum ESPRESSO gives the energies, Wannier90 the function, pydefect the images' term and our DFT code the bands. Our own scripts find the share and the function's level and spread, and take spin–orbit coupling and off-mesh edges from a simpler hybrid.", "caveats": ["With r²SCAN's permittivity in place of a hybrid's, this version's gaps lay 0.1 eV under the published method's on average in 16 solids, and 0.3 eV under at most."]}, "notes": ["The crystal as relaxed in r²SCAN+rVV10 was calculated, with no atom moved, in a hybrid based on PBE whose share of exact exchange changes smoothly with the distance between electrons, from one value to another, and is half-way at 1.3 Å. That distance, set by a range parameter of 0.2 per bohr, is held fixed. Quantum ESPRESSO and Wannier90 tuned the share, and our DFT code gave the bands."], "caution": "Some of these results are doubtful; see the notes after them.", "structure": {"cell": {"a": 11.464, "b": 11.473, "c": 21.231, "beta": 97.87}, "sites": [["K", "8f", 0.0696, 0.1747, 0.0838], ["K", "8f", 0.1538, 0.451, 0.4162], ["Cu", "8f", 0.25, 0.1869, 0.75], ["In", "4e", 0, 0.0613, 0.25], ["In", "4e", 0, 0.5647, 0.25], ["In", "8f", 0.0346, 0.1869, 0.8859], ["In", "8f", 0.2154, 0.437, 0.6138], ["Se", "8f", 0.061, 0.3217, 0.5381], ["Se", "8f", 0.1037, 0.4218, 0.1794], ["Se", "8f", 0.1247, 0.0595, 0.68], ["Se", "8f", 0.1395, 0.2042, 0.3206], ["Se", "8f", 0.1602, 0.3145, 0.82], ["Se", "8f", 0.1686, 0.0521, 0.962]], "relaxed_in": "r²SCAN+rVV10", "starting_structure": "a measured one from the Crystallography Open Database"}, "values": {"band_gap_by_the_optimally_tuned_hybrid_in_eV": 2.47, "excess_of_the_least_direct_gap_over_the_band_gap_by_the_optimally_tuned_hybrid_in_eV": 0, "tuned_share_of_exact_exchange_at_short_range_in_%": 36.9, "spread_of_the_Wannier_function_that_it's_tuned_on_in_Å²": 2.27}, "notes_on_the_results": {"notes": ["At long range the share is 17.3%, the inverse of the electronic permittivity, which by perturbation theory in r²SCAN is 5.77, the mean of the principal values 5.01, 6.14 and 6.15.", "The share at short range was tuned on a Wannier function of the topmost isolated valence bands (20 per formula unit). Of the functions nearest to Se, which make up 58% of the levels near the valence top, it had the highest mean level in a first trial. Its centre is at Se, and its spread is 2.27 Å². The functions nearest to Cu make up 31%, and tuning on one of them could move the gap by a few tenths of an eV or more.", "In exact theory, taking an electron out of the highest filled level costs just that level's depth. A solid's bands are too spread out to show whether a hybrid obeys this, so it is asked of the function. In a cell of 96 atoms, with 0.20 eV added for the hole's periodic images, taking the electron out cost 0.18 eV more than the depth at a share of 27%, and 0.02 eV more than the depth at a share of 36%. A straight line through those gives the tuned share, 36.9%. An error of a tenth in the images' term would move that by 1.1 points.", "Band gap in the tuned hybrid, with spin–orbit coupling: 2.47 eV, direct, at Γ. Without the coupling the band gap is 2.57 eV."]}, "run_times": {"this_calculation": ["Our DFT code, r²SCAN DFPT permittivity and Born charges with their ground state (48 atoms, 18 k-points, further k-points of its own for the field's response): 10 min on 16 vCPUs (AMD EPYC).", "pydefect, image-charge correction: 3 s on 4 vCPUs (AMD EPYC).", "Our DFT code, PBE-based global hybrid single point (48 atoms, 4 k-points): 17 min on 32 vCPUs (Intel Xeon).", "Our DFT code, range-separated hybrid single point (48 atoms, 4 k-points): 15 min on 32 vCPUs (Intel Xeon).", "Our DFT code, r²SCAN+SOC single point with band energies (48 atoms, 9 k-points, with a search for the band edges over many further k-points): 68 s on 16 vCPUs (AMD EPYC).", "Our DFT code, PBE-based global hybrid+SOC single point (48 atoms, 4 k-points): 37 min on 32 vCPUs (AMD EPYC)."]}}